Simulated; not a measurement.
{"formula": "InSnSb2", "space_group": "R-3m", "property": "Mössbauer parameters", "of": {"nucleus": "121Sb"}, "method": {"name": "r²SCAN+rVV10", "program": "dft", "known_error": "In our tests its isomer shifts missed 16 measured ones by 0.5 mm/s on average, and its quadrupole couplings missed 83 measured ones of various elements, three of them Sb's, by 10% in the median."}, "notes": ["The parameters are for atoms at rest. Velocities are for the γ ray of 37.13 keV. The coupling is eQVzz, for the ground level's tabulated quadrupole moment Q of −543 mb (Stone, IAEA, INDC(NDS)-0833, 2021).", "The isomer shift is against InSb, from the density at the nucleus by a straight line that is fitted to the measured shifts of 16 sites. In our tests that line put InSb itself at +0.47 mm/s, and not at zero. How well it ranks similar crystals hasn't been tested.", "Spin–orbit coupling is left out, which can move the gradients at and beside In, Sn and Sb. In our tests it moved some heavy elements' by next to nothing, and Bi's in Bi₂Se₃ by over half."], "caution": "Some of these results are doubtful; see the notes after them.", "values": {"sites": {"Sb": {"isomer_shift_mm_per_s": -1.26, "quadrupole_coupling_mm_per_s": 0.08, "Vzz_1e21_V_per_m2": -0.184, "asymmetry": 0, "Vzz_axis": "along c"}}}, "structure": {"cell": {"a": 4.292, "c": 21.125}, "sites": [["In", "3a", 0, 0, 0], ["Sn", "3b", 0, 0, 0.5], ["Sb", "6c", 0, 0, 0.2502]], "relaxed_in": "r²SCAN+rVV10", "starting_structure": "a calculated one from the Alexandria database"}, "ground_state": {"method": "r²SCAN+rVV10", "program": "dft", "energy_above_hull_meV_per_atom": 73, "magnetic_order": "none"}, "notes_on_the_results": {"notes": ["At Sb, a coarser mesh of k-points changes the quadrupole coupling by 0.01 mm/s.", "By Löwdin's projections, Sb's valence shell holds 1.61 s and 3.36 p electrons, of which the p orbital along the axis of Vzz holds 1.12 electrons, and the two across it 1.12 each on average. These counts move charge from anions to cations, so they compare only between sites with like neighbours, and to about 0.03 electron. In our tests an imbalance of under 0.2 electron followed the gradient poorly. In a few test crystals an s electron was worth about −19 mm/s of shift, and a p electron +1."]}, "run_times": {"this_property": ["r²SCAN+rVV10 single point with electric field gradients, 2 runs (4 atoms): 8 s (4,000 k-points) and 12 s (8,788 k-points) on 16 vCPUs (AMD EPYC).", "r²SCAN+rVV10 single point (4 atoms, 2,048 k-points): 20 s on 4 vCPUs (AMD EPYC).", "Together these used 6.7 vCPU-minutes."]}}